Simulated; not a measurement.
{"title": "The resistivity that AuAl's own point defects add", "method": "Plane-wave PAW DFT, at 570 eV with a Fermi–Dirac smearing of 0.1 eV. In a small cell of 64 sites, r²SCAN relaxed each defect from one or more shaken starts with no symmetry, and the lowest end was searched for lower electronic and magnetic states in each functional but LAK, which is run without spin, and only where r²SCAN finds no moment. A moment that gains under 0.01 eV is dropped. That form, and up to two within 0.2 eV of it, were then relaxed with their symmetry held in a large cell of 240 sites at the crystal's own lattice, which chose between them. The resistivity is that of a lone defect in the infinite metal, to all orders in the large cell's self-consistent potential (on 3×3×3 k-points), and is averaged over its equivalent sites and orientations. One at.% is one defect for each 100 of the crystal's atoms. PBEsol, RPBE and LAK take the same structure, scaled to their own volume of the crystal. It's the cold, dilute limit, with no phonons, clusters or Kondo effect, and with no spin–orbit coupling unless that is named.", "our tests": "In our r²SCAN tests on about ten symmetric defects in six good metals, a denser mesh or a smearing of 0.04 eV changed the resistivity by at most 2%, and a cell of half the size by at most 4% (or 5% for one very weak scatterer). On 28 impurities' places, about twice as many fresh starts of the same kinds found nothing lower by more than about 0.01 eV, but other kinds of start often did. The functionals' spread is no bound on the error.", "lab check": "This method passed its lab check on elemental metals. The main method differed from the measured residual resistivities of 67 solutes and vacancies, in 12 elemental metals, by 30% on average, where our limit for passing is 35%. The 6 vacancies were off by a factor of 1.6 on average (5 too high), and the 12 solutes in cobalt by a factor of 1.6 on average (11 too low). The worst was a magnetic solute, too low by a factor of 4.9 in r²SCAN, but within a quarter in three other functionals. The main method differed from 6 less certain values, among them Ru's only two, by a factor of 2.3 on average. We found no measurement for Rh, Ir or a compound.", "host": {"formula": "AuAl", "structure": "space group P2_1/m", "space group": "P2_1/m (11)", "a, b and c in r²SCAN, Å": [6.327, 3.428, 6.341], "α, β and γ, degrees": [90.0, 92.1, 90.0]}, "defects": [{"defect": "Al between the sites", "the added resistivity in the dilute limit, in µΩ·cm per at.%, as a mean over directions": {"r²SCAN": 8.74, "PBEsol": 8.03, "RPBE": 7.65, "LAK": 8.74}, "the methods' range, as % of their mean": 13, "that resistivity along each axis, in r²SCAN": {"a": 10.5, "b": 9.58, "c": 6.15}, "that resistivity from the small cell, in r²SCAN": {"relaxed": 9.42, "relaxed, with spin–orbit coupling": 10.5}, "the relaxed defect, in r²SCAN": {"nearest atoms' distances from it, Å (and those of their sites in the perfect crystal)": ["2 Al at 2.52 (1.98)", "2 Au at 2.57 (2.51)", "1 Au at 2.60 (2.50)", "1 Al at 2.64 (2.40)", "2 Au at 2.67 (2.66)", "1 Al at 2.68 (2.48)", "1 Au at 2.69 (2.85)"], "largest move of a host atom, Å": 0.55, "swelling of the crystal at a fixed number of sites, Å³, from the stress": 18.1}, "search": {"starts": 4, "of which ended in this form": 2, "next lowest ends, in r²SCAN": [{"eV higher, in the small cell": 0.34, "nearest atoms": {"Au": 6, "Al": 4}, "shortest distance, Å": 2.5}]}}, {"defect": "Au between the sites", "the added resistivity in the dilute limit, in µΩ·cm per at.%, as a mean over directions": {"r²SCAN": 11.2, "PBEsol": 10.2, "RPBE": 9.85, "LAK": 11.2}, "the methods' range, as % of their mean": 13, "that resistivity along each axis, in r²SCAN": {"a": 14.6, "b": 11.6, "c": 7.32}, "that resistivity from the small cell, in r²SCAN": {"relaxed": 10.7, "relaxed, with spin–orbit coupling": 12.1}, "the relaxed defect, in r²SCAN": {"nearest atoms' distances from it, Å (and those of their sites in the perfect crystal)": ["2 Al at 2.44 (1.94)", "1 Al at 2.51 (2.31)", "1 Al at 2.61 (2.58)", "1 Au at 2.76 (2.53)", "2 Au at 2.77 (2.51)", "1 Au at 2.83 (2.74)", "2 Au at 2.89 (2.75)"], "largest move of a host atom, Å": 0.52, "swelling of the crystal at a fixed number of sites, Å³, from the stress": 22.4, "Bader charge, e": -1.65}, "search": {"starts": 4, "of which ended in this form": 2, "next lowest ends, in r²SCAN": [{"eV higher, in the large cell": 0.13, "nearest atoms": {"Al": 4, "Au": 5}, "shortest distance, Å": 2.47}]}}, {"defect": "a vacancy on the Al site 2e (number 1)", "the added resistivity in the dilute limit, in µΩ·cm per at.%, as a mean over directions": {"r²SCAN": 13.1, "PBEsol": 11.8, "RPBE": 12.2, "LAK": 13.9}, "the methods' range, as % of their mean": 16, "that resistivity along each axis, in r²SCAN": {"a": 20.9, "b": 11.2, "c": 7.08}, "that resistivity from the small cell, in r²SCAN": {"relaxed": 13.5, "with the host's atoms left on their sites": 15.9, "relaxed, with spin–orbit coupling": 14.5}, "the relaxed defect, in r²SCAN": {"nearest atoms' distances from the empty site, Å (and those of their sites in the perfect crystal)": ["2 Au at 2.57 (2.61)", "1 Au at 2.62 (2.67)", "1 Au at 2.71 (2.62)", "2 Au at 2.71 (2.74)", "2 Al at 2.83 (2.99)"], "largest move of a host atom, Å": 0.16, "swelling of the crystal at a fixed number of sites, Å³, from the stress": -6.0}, "search": {"starts": 1}}, {"defect": "a vacancy on the Al site 2e (number 2)", "the added resistivity in the dilute limit, in µΩ·cm per at.%, as a mean over directions": {"r²SCAN": 12.2, "PBEsol": 10.9, "RPBE": 11.2, "LAK": 12.9}, "the methods' range, as % of their mean": 17, "that resistivity along each axis, in r²SCAN": {"a": 19.8, "b": 10.6, "c": 6.28}, "that resistivity from the small cell, in r²SCAN": {"relaxed": 12.6, "with the host's atoms left on their sites": 15.1, "relaxed, with spin–orbit coupling": 13.7}, "the relaxed defect, in r²SCAN": {"nearest atoms' distances from the empty site, Å (and those of their sites in the perfect crystal)": ["2 Au at 2.51 (2.59)", "1 Au at 2.53 (2.61)", "2 Au at 2.70 (2.74)", "1 Au at 2.71 (2.63)", "2 Al at 2.77 (2.94)"], "largest move of a host atom, Å": 0.17, "swelling of the crystal at a fixed number of sites, Å³, from the stress": -7.6}, "search": {"starts": 1}}, {"defect": "a vacancy on the Au site 2e (number 1)", "the added resistivity in the dilute limit, in µΩ·cm per at.%, as a mean over directions": {"r²SCAN": 8.02, "PBEsol": 7.3, "RPBE": 7.07, "LAK": 7.93}, "the methods' range, as % of their mean": 13, "that resistivity along each axis, in r²SCAN": {"a": 12.5, "b": 7.4, "c": 4.2}, "that resistivity from the small cell, in r²SCAN": {"relaxed": 7.91, "with the host's atoms left on their sites": 9.01, "relaxed, with spin–orbit coupling": 8.92}, "the relaxed defect, in r²SCAN": {"nearest atoms' distances from the empty site, Å (and those of their sites in the perfect crystal)": ["2 Al at 2.43 (2.61)", "1 Al at 2.53 (2.61)", "1 Al at 2.58 (2.62)", "2 Al at 2.65 (2.74)", "2 Au at 2.90 (2.96)", "1 Au at 3.02 (3.10)"], "largest move of a host atom, Å": 0.21, "swelling of the crystal at a fixed number of sites, Å³, from the stress": -7.8}, "search": {"starts": 1}}, {"defect": "a vacancy on the Au site 2e (number 2)", "the added resistivity in the dilute limit, in µΩ·cm per at.%, as a mean over directions": {"r²SCAN": 8.2, "PBEsol": 7.52, "RPBE": 7.22, "LAK": 8.12}, "the methods' range, as % of their mean": 13, "that resistivity along each axis, in r²SCAN": {"a": 12.3, "b": 7.59, "c": 4.66}, "that resistivity from the small cell, in r²SCAN": {"relaxed": 7.9, "with the host's atoms left on their sites": 7.92, "relaxed, with spin–orbit coupling": 8.98}, "the relaxed defect, in r²SCAN": {"nearest atoms' distances from the empty site, Å (and those of their sites in the perfect crystal)": ["2 Al at 2.33 (2.59)", "1 Al at 2.57 (2.67)", "1 Al at 2.63 (2.63)", "2 Al at 2.73 (2.74)", "2 Au at 2.85 (2.93)"], "largest move of a host atom, Å": 0.28, "swelling of the crystal at a fixed number of sites, Å³, from the stress": -7.9}, "search": {"starts": 1}}, {"defect": "Al on the Au site 2e (number 1)", "the added resistivity in the dilute limit, in µΩ·cm per at.%, as a mean over directions": {"r²SCAN": 7.73, "PBEsol": 7.25, "RPBE": 6.71, "LAK": 7.48}, "the methods' range, as % of their mean": 14, "that resistivity along each axis, in r²SCAN": {"a": 11.3, "b": 7.68, "c": 4.25}, "that resistivity from the small cell, in r²SCAN": {"relaxed": 7.65, "with the host's atoms left on their sites": 6.6, "relaxed, with spin–orbit coupling": 8.77}, "the relaxed defect, in r²SCAN": {"nearest atoms' distances from it, Å (and those of their sites in the perfect crystal)": ["2 Au at 2.73 (2.87)", "1 Al at 2.75 (2.69)", "1 Au at 2.75 (2.96)", "2 Al at 2.77 (2.57)", "1 Al at 2.79 (2.69)", "2 Al at 2.79 (2.78)", "2 Au at 3.31 (3.44)"], "largest move of a host atom, Å": 0.22, "distance from the site's middle, Å": 0.23, "swelling of the crystal at a fixed number of sites, Å³, from the stress": 1.0, "Bader charge, e": 0.7}, "search": {"starts": 1}}, {"defect": "Al on the Au site 2e (number 2)", "the added resistivity in the dilute limit, in µΩ·cm per at.%, as a mean over directions": {"r²SCAN": 7.35, "PBEsol": 6.9, "RPBE": 6.33, "LAK": 7.13}, "the methods' range, as % of their mean": 15, "that resistivity along each axis, in r²SCAN": {"a": 11.0, "b": 7.18, "c": 3.9}, "that resistivity from the small cell, in r²SCAN": {"relaxed": 7.81, "with the host's atoms left on their sites": 6.68, "relaxed, with spin–orbit coupling": 8.93}, "the relaxed defect, in r²SCAN": {"nearest atoms' distances from it, Å (and those of their sites in the perfect crystal)": ["2 Au at 2.70 (2.83)", "1 Al at 2.73 (2.54)", "2 Al at 2.75 (2.64)", "1 Al at 2.78 (2.77)", "1 Au at 2.87 (3.07)", "2 Al at 2.90 (2.77)", "2 Au at 3.31 (3.43)"], "largest move of a host atom, Å": 0.2, "distance from the site's middle, Å": 0.14, "swelling of the crystal at a fixed number of sites, Å³, from the stress": 0.5, "Bader charge, e": 0.69}, "search": {"starts": 1}}, {"defect": "Au on the Al site 2e (number 1)", "the added resistivity in the dilute limit, in µΩ·cm per at.%, as a mean over directions": {"r²SCAN": 8.87, "PBEsol": 7.9, "RPBE": 7.8, "LAK": 9.4}, "the methods' range, as % of their mean": 19, "that resistivity along each axis, in r²SCAN": {"a": 14.3, "b": 7.6, "c": 4.7}, "that resistivity from the small cell, in r²SCAN": {"relaxed": 9.04, "with the host's atoms left on their sites": 8.41, "relaxed, with spin–orbit coupling": 9.84}, "the relaxed defect, in r²SCAN": {"nearest atoms' distances from it, Å (and those of their sites in the perfect crystal)": ["2 Al at 2.77 (2.94)", "2 Au at 2.79 (2.57)", "1 Au at 2.81 (2.60)", "1 Au at 2.83 (2.72)", "2 Au at 2.88 (2.79)", "2 Al at 3.34 (3.43)"], "largest move of a host atom, Å": 0.22, "distance from the site's middle, Å": 0.07, "swelling of the crystal at a fixed number of sites, Å³, from the stress": 3.2, "Bader charge, e": -0.49}, "search": {"starts": 1}}, {"defect": "Au on the Al site 2e (number 2)", "the added resistivity in the dilute limit, in µΩ·cm per at.%, as a mean over directions": {"r²SCAN": 8.8, "PBEsol": 7.94, "RPBE": 7.71, "LAK": 9.12}, "the methods' range, as % of their mean": 17, "that resistivity along each axis, in r²SCAN": {"a": 13.8, "b": 7.49, "c": 5.14}, "that resistivity from the small cell, in r²SCAN": {"relaxed": 8.61, "with the host's atoms left on their sites": 7.73, "relaxed, with spin–orbit coupling": 9.5}, "the relaxed defect, in r²SCAN": {"nearest atoms' distances from it, Å (and those of their sites in the perfect crystal)": ["2 Al at 2.72 (2.86)", "1 Au at 2.78 (2.66)", "1 Au at 2.79 (2.55)", "2 Au at 2.79 (2.58)", "2 Au at 2.88 (2.81)", "2 Al at 3.34 (3.43)"], "largest move of a host atom, Å": 0.24, "distance from the site's middle, Å": 0.09, "swelling of the crystal at a fixed number of sites, Å³, from the stress": 3.4, "Bader charge, e": -0.57}, "search": {"starts": 1}}], "off its composition": {"about": "The host's chemical potentials are those of dilute vacancies and antisites (and of any self-interstitials that were calculated) at a low temperature. An excess is held by the commonest of them, as long as that has under 2% of its sites at 400 °C. Near that limit, or near a switch, several defects share it. In our tests the given value was then up to 45% off at that limit, and up to severalfold or more at a switch. No second phase is allowed for, so a real compound may not get that far off its composition.", "energies of formation at the exact composition, eV": {"Al between the sites": {"r²SCAN": 2.0, "PBEsol": 1.99, "RPBE": 1.73}, "Au between the sites": {"r²SCAN": 1.89, "PBEsol": 1.73, "RPBE": 1.7}, "a vacancy on the Al site 2e (number 1)": {"r²SCAN": 0.9, "PBEsol": 1.05, "RPBE": 0.77}, "a vacancy on the Al site 2e (number 2)": {"r²SCAN": 0.75, "PBEsol": 0.88, "RPBE": 0.65}, "a vacancy on the Au site 2e (number 1)": {"r²SCAN": 0.85, "PBEsol": 0.96, "RPBE": 0.74}, "a vacancy on the Au site 2e (number 2)": {"r²SCAN": 0.75, "PBEsol": 0.88, "RPBE": 0.65}, "Al on the Au site 2e (number 1)": {"r²SCAN": 0.89, "PBEsol": 0.98, "RPBE": 0.71}, "Al on the Au site 2e (number 2)": {"r²SCAN": 0.89, "PBEsol": 0.96, "RPBE": 0.71}, "Au on the Al site 2e (number 1)": {"r²SCAN": 1.04, "PBEsol": 0.95, "RPBE": 1.02}, "Au on the Al site 2e (number 2)": {"r²SCAN": 1.07, "PBEsol": 0.96, "RPBE": 1.03}}, "the switch for Au": "As the excess grows another defect takes it over, unless a second phase forms first. In equilibrium at 400 °C, with no vibrations, the fraction of their sites that each has at that switch is about 4e-04 in r²SCAN, 8e-07 in PBEsol and 8e-03 in RPBE.", "an excess of Au, below the switch": {"is held by": {"r²SCAN": "a vacancy on the Al site 2e (number 2)", "PBEsol": "a vacancy on the Al site 2e (number 2)", "RPBE": "a vacancy on the Al site 2e (number 2)"}, "added resistivity in the dilute limit, µΩ·cm for each at.% more Au": {"r²SCAN": 24.4, "PBEsol": 21.8, "RPBE": 22.4}}, "an excess of Au, above the switch": {"is held by": {"r²SCAN": "Au on the Al site 2e (number 1)", "PBEsol": "Au on the Al site 2e (number 1)", "RPBE": "Au on the Al site 2e (number 1)"}, "added resistivity in the dilute limit, µΩ·cm for each at.% more Au": {"r²SCAN": 8.87, "PBEsol": 7.9, "RPBE": 7.8}}, "the switch for Al": "As the excess grows another defect takes it over, unless a second phase forms first. In equilibrium at 400 °C, with no vibrations, the fraction of their sites that each has at that switch is about 3e-05 in r²SCAN, 1e-06 in PBEsol and 4e-05 in RPBE.", "an excess of Al, below the switch": {"is held by": {"r²SCAN": "a vacancy on the Au site 2e (number 2)", "PBEsol": "a vacancy on the Au site 2e (number 2)", "RPBE": "a vacancy on the Au site 2e (number 2)"}, "added resistivity in the dilute limit, µΩ·cm for each at.% more Al": {"r²SCAN": 16.4, "PBEsol": 15.0, "RPBE": 14.4}}, "an excess of Al, above the switch": {"is held by": {"r²SCAN": "Al on the Au site 2e (number 1)", "PBEsol": "Al on the Au site 2e (number 2)", "RPBE": "Al on the Au site 2e (number 1)"}, "added resistivity in the dilute limit, µΩ·cm for each at.% more Al": {"r²SCAN": 7.73, "PBEsol": 6.9, "RPBE": 6.71}}}, "series": ["The resistivity of compounds for wiring that are off their composition", "The resistivity of self-interstitials in conductors for wiring", "The resistivity of vacancies in conductors for wiring", "The resistivity of antisites in conductors for wiring"], "structures, in r²SCAN": {"crystal": {"primitive vectors, Å": [[0.0, -3.4282, 0.0], [-6.3267, 0.0, -0.0084], [0.2386, 0.0, -6.3361]], "atoms, Å": ["Al -0.4521 -0.857 -1.137", "Al -5.6361 -2.5711 -5.2074", "Al -2.6559 -0.857 -4.2984", "Al -3.4323 -2.5711 -2.046", "Au -4.3635 -0.857 -0.1241", "Au -1.7247 -2.5711 -6.2203", "Au -5.0217 -0.857 -3.1554", "Au -1.0665 -2.5711 -3.189"], "supercell, in primitive vectors": [[-3, 1, 2], [-3, -1, -2], [-3, -2, 1]]}, "Al between the sites": {"place in the crystal, Å": [-0.295, -0.857, -5.071], "nearest atoms, from there": ["Al 0 0 0", "Al 1.167 -2.233 -0.105", "Al 1.167 2.233 -0.105", "Au -1.402 1.8 -1.191", "Au -1.402 -1.8 -1.191", "Au 1.627 0 2.034", "Al 0.019 0 -2.643", "Au -0.788 1.735 1.874", "Au -0.788 -1.735 1.874", "Al -2.555 0 0.822", "Au 2.364 0 -1.275", "Al -0.178 0 3.992", "Al 3.965 0 0.818", "Au -3.792 0 -1.437", "Al -2.37 -3.478 0.788", "Al -2.37 3.478 0.788", "Al 0.091 -3.525 -2.462", "Al 0.091 3.525 -2.462", "Au 1.585 -3.517 2.039", "Au 1.585 3.517 2.039", "Au 2.587 3.603 -1.564", "Au 2.587 -3.603 -1.564", "Al -3.129 1.735 3.061", "Al -3.129 -1.735 3.061", "Al -2.87 1.733 -3.341", "Al -2.87 -1.733 -3.341"]}, "Au between the sites": {"place in the crystal, Å": [-0.221, -0.857, -5.165], "nearest atoms, from there": ["Au 0 0 0", "Al 1 -2.226 0.014", "Al 1 2.226 0.014", "Al -0.082 0 -2.509", "Al -2.457 0 0.892", "Au 1.622 0 2.231", "Au -1.565 1.938 -1.206", "Au -1.565 -1.938 -1.206", "Au 2.485 0 -1.361", "Au -0.862 1.8 2.085", "Au -0.862 -1.8 2.085", "Al 3.861 0 0.873", "Au -3.851 0 -1.301", "Al -0.239 0 4.098", "Al 0.052 -3.565 -2.38", "Al 0.052 3.565 -2.38", "Al -2.451 -3.437 0.873", "Al -2.451 3.437 0.873", "Au 1.529 -3.497 2.133", "Au 1.529 3.497 2.133", "Au 2.509 3.564 -1.43", "Au 2.509 -3.564 -1.43", "Au 1.768 0 -4.332", "Au -0.612 1.769 -4.368", "Au -0.612 -1.769 -4.368", "Al -3.024 1.722 -3.273", "Al -3.024 -1.722 -3.273"]}, "a vacancy on the Al site 2e (number 1)": {"place in the crystal, Å": [-0.452, -0.857, -1.137], "nearest atoms, from there": ["Au -1.524 -1.657 1.24", "Au -1.524 1.657 1.24", "Au 1.726 0 -1.974", "Au 2.503 0 1.029", "Au -0.616 1.727 -2.002", "Au -0.616 -1.727 -2.002", "Al 0.868 1.603 2.169", "Al 0.868 -1.603 2.169", "Al -0.022 -3.365 0.022", "Al -0.022 3.365 0.022", "Al -2.964 1.688 -0.9", "Al -2.964 -1.688 -0.9", "Al -2.146 0 -3.137", "Al 3.314 -1.697 -0.878", "Al 3.314 1.697 -0.878", "Al -2.419 0 3.155", "Au -3.918 0 1.012", "Au 2.406 -3.412 1.044", "Au 2.406 3.412 1.044", "Au 1.749 -3.428 -1.991", "Au 1.749 3.428 -1.991", "Al 1.105 -1.693 -4.016", "Al 1.105 1.693 -4.016", "Au 1.536 0 4.309", "Au -0.833 -1.722 4.255", "Au -0.833 1.722 4.255", "Au -4.566 0 -2.044"]}, "a vacancy on the Al site 2e (number 2)": {"place in the crystal, Å": [-2.656, -0.857, -4.298], "nearest atoms, from there": ["Au 1.6 1.599 1.091", "Au 1.6 -1.599 1.091", "Au -1.443 0 -2.072", "Au 0.935 1.685 -1.892", "Au 0.935 -1.685 -1.892", "Au -2.458 0 1.143", "Al -0.73 1.596 2.137", "Al -0.73 -1.596 2.137", "Al 0.057 -3.343 0.02", "Al 0.057 3.343 0.02", "Al -2.964 1.685 -0.88", "Al -2.964 -1.685 -0.88", "Al 3.335 -1.69 -0.89", "Al 3.335 1.69 -0.89", "Al 2.2 0 3.157", "Al 2.428 0 -3.159", "Au 3.993 0 1.148", "Au -1.462 -3.408 -2.124", "Au -1.462 3.408 -2.124", "Au -2.345 -3.397 1.144", "Au -2.345 3.397 1.144", "Al -0.553 1.676 -4.032", "Al -0.553 -1.676 -4.032", "Au -1.709 0 4.13", "Au 0.687 -1.728 4.384", "Au 0.687 1.728 4.384", "Al -3.843 0 -3.179"]}, "a vacancy on the Au site 2e (number 1)": {"place in the crystal, Å": [-4.363, -0.857, -0.124], "nearest atoms, from there": ["Al -1.484 -1.521 1.188", "Al -1.484 1.521 1.188", "Al 1.447 0 2.073", "Al -2.377 0 -1.013", "Al 0.901 1.668 -1.849", "Al 0.901 -1.668 -1.849", "Au 2.374 -1.652 0.261", "Au 2.374 1.652 0.261", "Au -0.648 0 -2.953", "Au -0.012 -3.296 0.047", "Au -0.012 3.296 0.047", "Au -0.855 0 3.223", "Al 3.905 0 -1.009", "Al -2.403 -3.404 -1.002", "Al -2.403 3.404 -1.002", "Al 1.492 -3.399 2.161", "Al 1.492 3.399 2.161", "Au -3.96 1.719 0.23", "Au -3.96 -1.719 0.23", "Al 1.717 0 -4.13", "Au -0.664 -3.413 -3.018", "Au -0.664 3.413 -3.018", "Au -3.035 1.722 -3.067", "Au -3.035 -1.722 -3.067", "Al 0.714 -1.721 4.404", "Al 0.714 1.721 4.404"]}, "a vacancy on the Au site 2e (number 2)": {"place in the crystal, Å": [-5.022, -0.857, -3.155], "nearest atoms, from there": ["Al 1.486 1.459 1.039", "Al 1.486 -1.459 1.039", "Al -1.691 0 1.933", "Al 2.378 0 -1.131", "Al -0.606 1.732 -2.023", "Al -0.606 -1.732 -2.023", "Au -2.347 1.617 -0.045", "Au -2.347 -1.617 -0.045", "Au 0.627 0 3.033", "Au -0.003 -3.276 0.027", "Au -0.003 3.276 0.027", "Au 0.861 0 -3.189", "Al -3.988 0 -1.17", "Al 2.327 -3.383 -1.133", "Al 2.327 3.383 -1.133", "Al -1.773 -3.382 1.992", "Al -1.773 3.382 1.992", "Au 3.984 1.733 -0.027", "Au 3.984 -1.733 -0.027", "Al -1.532 0 -4.295", "Au 0.657 -3.393 2.999", "Au 0.657 3.393 2.999", "Au -3.031 1.728 -3.073", "Au -3.031 -1.728 -3.073", "Al -0.874 -1.728 4.282", "Al -0.874 1.728 4.282"]}, "Al on the Au site 2e (number 1)": {"place in the crystal, Å": [-4.363, -0.857, -0.124], "nearest atoms, from there": ["Al 0.141 0 -0.178", "Al -1.556 -1.651 1.306", "Al -1.556 1.651 1.306", "Al -2.494 0 -0.98", "Al 1.463 0 2.274", "Au 2.325 -1.589 0.247", "Au 2.325 1.589 0.247", "Au -0.562 0 -2.832", "Al 1.044 1.851 -2.031", "Al 1.044 -1.851 -2.031", "Au -0.014 -3.305 0.007", "Au -0.014 3.305 0.007", "Au -0.903 0 3.318", "Al 3.92 0 -1.086", "Al -2.407 -3.376 -1.033", "Al -2.407 3.376 -1.033", "Al 1.448 -3.413 2.163", "Al 1.448 3.413 2.163", "Au -3.957 1.729 0.28", "Au -3.957 -1.729 0.28", "Al 1.73 0 -4.192", "Au -2.994 1.681 -3.077", "Au -2.994 -1.681 -3.077", "Au -0.66 -3.441 -3.064", "Au -0.66 3.441 -3.064", "Au 3.049 -1.737 3.293", "Au 3.049 1.737 3.293"]}, "Al on the Au site 2e (number 2)": {"place in the crystal, Å": [-5.022, -0.857, -3.155], "nearest atoms, from there": ["Al -0.126 0 0.068", "Al 2.389 0 -1.127", "Al 1.724 1.739 1.121", "Al 1.724 -1.739 1.121", "Au -2.312 1.582 -0.078", "Au -2.312 -1.582 -0.078", "Al -1.904 0 2.138", "Al -0.624 1.797 -2.151", "Al -0.624 -1.797 -2.151", "Au 0.6 0 2.846", "Au 0.011 -3.311 -0.004", "Au 0.011 3.311 -0.004", "Au 0.874 0 -3.231", "Al -4.021 0 -1.211", "Al -1.753 -3.39 1.984", "Al -1.753 3.39 1.984", "Al 2.364 -3.415 -1.182", "Al 2.364 3.415 -1.182", "Au 4.006 1.726 -0.078", "Au 4.006 -1.726 -0.078", "Al -1.522 0 -4.34", "Au 0.654 -3.399 3.032", "Au 0.654 3.399 3.032", "Au -3.033 1.728 -3.108", "Au -3.033 -1.728 -3.108", "Al -0.847 -1.691 4.303", "Al -0.847 1.691 4.303"]}, "Au on the Al site 2e (number 1)": {"place in the crystal, Å": [-0.452, -0.857, -1.137], "nearest atoms, from there": ["Au -0.003 0 0.069", "Au 1.803 0 -2.108", "Al 0.834 1.597 2.176", "Al 0.834 -1.597 2.176", "Au -0.63 1.771 -2.111", "Au -0.63 -1.771 -2.111", "Au -1.656 -1.833 1.376", "Au -1.656 1.833 1.376", "Au 2.615 0 1.083", "Al -0.021 -3.336 -0.012", "Al -0.021 3.336 -0.012", "Al -2.932 1.707 -0.88", "Al -2.932 -1.707 -0.88", "Al -2.178 0 -3.147", "Al 3.339 -1.682 -0.896", "Al 3.339 1.682 -0.896", "Al -2.47 0 3.173", "Au -3.941 0 1.018", "Au 2.39 -3.381 1.041", "Au 2.39 3.381 1.041", "Au 1.76 -3.415 -2.006", "Au 1.76 3.415 -2.006", "Au 1.531 0 4.273", "Al 1.13 -1.724 -4.081", "Al 1.13 1.724 -4.081", "Au -0.857 -1.718 4.272", "Au -0.857 1.718 4.272"]}, "Au on the Al site 2e (number 2)": {"place in the crystal, Å": [-2.656, -0.857, -4.298], "nearest atoms, from there": ["Au -0.045 0 0.08", "Au -1.546 0 -2.264", "Al -0.755 1.606 2.15", "Al -0.755 -1.606 2.15", "Au 1.724 1.818 1.248", "Au 1.724 -1.818 1.248", "Au 0.954 1.76 -1.975", "Au 0.954 -1.76 -1.975", "Au -2.596 0 1.209", "Al 0.026 -3.338 -0.005", "Al 0.026 3.338 -0.005", "Al -2.996 1.663 -0.9", "Al -2.996 -1.663 -0.9", "Al 3.312 -1.714 -0.871", "Al 3.312 1.714 -0.871", "Al 2.274 0 3.168", "Al 2.436 0 -3.144", "Au 3.998 0 1.153", "Au -2.354 -3.396 1.129", "Au -2.354 3.396 1.129", "Au -1.487 -3.399 -2.144", "Au -1.487 3.399 -2.144", "Al -0.563 1.71 -4.091", "Al -0.563 -1.71 -4.091", "Au -1.716 0 4.134", "Au 0.708 -1.708 4.349", "Au 0.708 1.708 4.349"]}}, "run_times": ["r²SCAN relaxation of the perfect crystal (8 atoms): 69 s on 8 vCPUs (AMD EPYC).", "r²SCAN relaxations from several starts, without symmetry, in the DFT code, 10 runs (63 to 65 atoms): 438 to 1,669 s each on 16 vCPUs (AMD EPYC).", "r²SCAN search for lower electronic states in the DFT code, 10 runs (63 to 65 atoms): 256 to 539 s each on 16 vCPUs (AMD EPYC).", "PBEsol stresses of the perfect crystal, for its volume, in the DFT code (8 atoms): 136 s on 8 vCPUs (AMD EPYC).", "PBEsol search for lower electronic states in the DFT code, 10 runs (63 to 65 atoms): 211 to 268 s each on 16 vCPUs (AMD EPYC, Intel Xeon).", "RPBE stresses of the perfect crystal, for its volume, in the DFT code (8 atoms): 139 s on 8 vCPUs (AMD EPYC).", "RPBE search for lower electronic states in the DFT code, 10 runs (63 to 65 atoms): 158 to 315 s each on 16 vCPUs (AMD EPYC, Intel Xeon).", "r²SCAN relaxation, in which at least one calculation stopped for want of memory, 11 runs: 152 to 1,185 s each on 16 vCPUs (AMD EPYC).", "r²SCAN relaxation, 11 runs (239 to 241 atoms): 24 to 35 s each on one H200.", "r²SCAN residual resistivity in the DFT code, in which at least one calculation stopped for want of memory, 10 runs: 812 to 1,384 s each on 16 vCPUs (AMD EPYC, Intel Xeon).", "r²SCAN residual resistivity in the DFT code, 10 runs (239 to 241 atoms): 32 to 34 s each on one H200.", "PBEsol residual resistivity in the DFT code, in which at least one calculation stopped for want of memory, 10 runs: 504 to 898 s each on 16 vCPUs (AMD EPYC).", "PBEsol residual resistivity in the DFT code, 10 runs (239 to 241 atoms): 25 to 39 s each on one H200.", "RPBE residual resistivity in the DFT code, in which at least one calculation stopped for want of memory, 10 runs: 311 to 495 s each on 16 vCPUs (AMD EPYC).", "RPBE residual resistivity in the DFT code, 10 runs (239 to 241 atoms): 27 to 31 s each on one H200.", "LAK stresses of the perfect crystal, for its volume, in the DFT code (8 atoms): 95 s on 8 vCPUs (Intel Xeon).", "LAK residual resistivity in the DFT code, in which at least one calculation stopped for want of memory, 10 runs: 153 to 181 s each on 16 vCPUs (AMD EPYC).", "LAK residual resistivity in the DFT code, 10 runs (239 to 241 atoms): 34 to 42 s each on one H200.", "r²SCAN residual resistivity in the DFT code, 18 runs (63 to 65 atoms): 124 to 293 s each on 16 vCPUs (AMD EPYC, Intel Xeon).", "r²SCAN+SOC residual resistivity in the DFT code, 10 runs (63 to 65 atoms): 703 to 1,034 s each on 16 vCPUs (AMD EPYC).", "r²SCAN single point on the perfect supercell in the DFT code, 2 runs (64 to 240 atoms): 57 to 103 s each on 16 vCPUs (AMD EPYC).", "PBEsol single point on the perfect supercell in the DFT code (240 atoms): 123 s on 16 vCPUs (AMD EPYC).", "RPBE single point on the perfect supercell in the DFT code (240 atoms): 84 s on 16 vCPUs (AMD EPYC).", "r²SCAN stresses of the perfect crystal, for its volume, in the DFT code (8 atoms): 94 s on 8 vCPUs (Intel Xeon)."]}